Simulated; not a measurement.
{"material": "Fm-3m TaN(100) on Im-3m Nb(100)", "family": "joints between two conductors", "design": {"substrate": "Nb", "film": "TaN Fm-3m", "fit": 1}, "method": "One abrupt interface between two stoichiometric slabs in vacuum, at 0 K, with the film strained to the substrate. Each crystal was relaxed beforehand in r²SCAN+rVV10 in VASP. The learned potential PET-MAD ranked its faces and endings, and with D3 chose the arrangement, and but for a ferromagnet set the film's thinning and inner displacements and each slab's far face, which DFT holds as they are. r²SCAN+rVV10 in our DFT code (PAW, 480 eV, dipole correction) relaxed up to 6 Å on each side of the interface, and the same atoms of each slab alone, for up to three pairs of endings. The values are those of the pair with the highest work of separation less what its two cuts cost in the potential.", "check_against_measurements": {"summary": "The works were compared with published values for 30 pairs. The 6 pairs of solid elements, whose values rest on estimated surface energies, were 0.27 J/m² off (root mean square), but the 24 of a metal on a carbide, nitride or boride, mostly measured as liquid drops and then raised by 28% (the median by which the solid metals' calculated surface energies exceed their liquids' measured surface tensions), were 1.3 J/m² too high on average, and their differences hardly beat predicting none (1.15 against 1.26 J/m²). The work functions of 41 faces, nearly all of elements, were 0.31 eV off, and 0.11 eV too low on average. Works between other compounds, and the distance, are unchecked. About a fifth of the library was added after this comparison: most of its magnets, ordered alloys and semimetals, every crystal of over 24 atoms, and those with Pr, Nd or a noble gas.", "properties": {"work of separation": {"bar": "missed, with an error in a change of 1.18 J/m², against a bar of 0.45 and 1.44 for predicting no change", "least_change_taken_as_resolved": "1.45 J/m²"}, "contact potential": {"bar": "missed, with an error in a change of 0.41 eV, against a bar of 0.30 and 0.82 for predicting no change", "least_change_taken_as_resolved": "0.45 eV"}}}, "warnings": ["Nothing tests whether the two crystals would react, or whether this interface could be grown. Other faces, endings or oxygen contents can give very different values."], "substrate": {"formula": "Nb", "space_group": "Im-3m", "lattice_lengths_A": [3.294, 3.294, 3.294], "face": "(100)", "cells_in_the_ending": 1, "outer_planes_before_relaxing": "Nb, Nb at 1.6 Å", "bare_work_function_eV": 3.65}, "film": {"formula": "TaN", "space_group": "Fm-3m", "lattice_lengths_A": [4.389, 4.389, 4.389], "face": "(100)", "cells_in_the_ending": 1, "outer_planes_before_relaxing": "TaN, TaN at 2.2 Å", "bare_work_function_eV": 3.13}, "fit": "9 cells of TaN(100) on 8 of Nb(100), with [01-1] along [01-1], in 86.8 Å² and 164 atoms; the film is strained by +0.1% and +0.1% in the plane and +0.2% along its normal", "values": {"work_of_separation_J_per_m2": 3.0, "shortest_distance_across_A": 2.23, "contact_potential_eV": -0.52}, "standard_errors": {}, "definitions": {"work_of_separation_J_per_m2": "The energy to part the interface into two relaxed slabs, with the film still strained.", "shortest_distance_across_A": "The shortest distance between an atom of the substrate and one of the film.", "contact_potential_eV": "The film's work function less the substrate's, on the bare faces that join."}, "search": ["the learned potential PET-MAD, with D3's dispersion, relaxed 32 placings, and has a work of separation of 2.81 J/m² for this one", "TaN ends, before relaxing and in one cell of its face, in TaN, TaN at 2.2 Å"], "other_endings": [], "bonding": "shortest distance across 2.23 Å (N–Nb, the film's atom first); contacts within 1.17 times their covalent radii and 0.7 Å of both atoms' shortest: N–Nb 13.8 per nm² at 2.23–2.47 Å, Ta–Nb 18.4 per nm² at 2.64–3.11 Å", "structure": {"cell_A": [[6.588, 6.588, 0.0], [-6.588, 6.588, 0.0], [0.0, 0.0, 38.4]], "symbols": "Nb Nb Nb Nb Nb Nb Nb Nb Nb Nb Nb Nb Nb Nb Nb Nb Nb Nb Nb Nb Nb Nb Nb Nb Nb Nb Nb Nb Nb Nb Nb Nb Nb Nb Nb Nb Nb Nb Nb Nb Nb Nb Nb Nb Nb Nb Nb Nb Nb Nb Nb Nb Nb Nb Nb Nb Ta N Ta N Ta N Ta N Ta N Ta N Ta N Ta N Ta N Ta N Ta N Ta N Ta N Ta N Ta N Ta N Ta N Ta N Ta N Ta N Ta N Ta N Ta N Ta N Ta N Ta N Ta N Ta N Ta N Ta N Ta N Ta N Ta N Ta N Ta N Ta N Ta N Ta N Ta N Ta N Ta N Ta N Ta N Ta N Ta N Ta N Ta N Ta N Ta N Ta N Ta N Ta N Ta N Ta N", "substrate_atoms": 56, "positions_from_the_learned_potential_A": [[-0.0, 3.29, 7.56], [-1.65, 4.94, 9.02], [-3.29, 3.29, 10.68], [-1.65, 4.94, 12.35], [-3.26, 3.33, 13.98], [-1.64, 4.95, 15.75], [3.1, 9.71, 17.23], [-0.0, 6.58, 7.56], [-1.65, 8.23, 9.02], [-3.29, 6.59, 10.68], [-1.65, 8.24, 12.35], [-3.28, 6.58, 14.0], [-1.69, 8.25, 15.63], [-3.28, 6.6, 17.29], [-3.3, 6.58, 7.56], [-4.94, 8.23, 9.02], [0.0, 0.0, 10.68], [1.65, 1.65, 12.35], [6.58, 6.58, 14.0], [1.65, 1.66, 15.61], [0.02, 0.03, 17.3], [-3.3, 9.88, 7.56], [1.65, 4.94, 9.02], [0.0, 3.29, 10.68], [1.65, 4.94, 12.35], [-0.01, 3.32, 14.0], [1.65, 4.91, 15.63], [0.01, 3.31, 17.3], [3.29, 6.58, 7.56], [1.65, 8.23, 9.02], [0.0, 6.59, 10.68], [1.65, 8.24, 12.35], [-0.03, 6.56, 13.98], [1.65, 8.25, 15.45], [0.2, 6.81, 17.21], [3.29, 9.88, 7.56], [1.65, 11.53, 9.02], [0.0, 9.88, 10.68], [1.65, 11.53, 12.35], [-0.03, 9.92, 13.98], [-4.94, 5.0, 15.63], [0.2, 9.71, 17.22], [-0.0, 9.88, 7.56], [-1.65, 11.53, 9.02], [3.29, 3.29, 10.68], [4.94, 4.94, 12.35], [3.31, 3.32, 14.0], [4.94, 4.96, 15.76], [3.29, 3.31, 17.29], [-0.0, 13.17, 7.56], [4.94, 8.23, 9.02], [3.29, 6.59, 10.68], [-1.65, 1.65, 12.35], [3.33, 6.56, 13.98], [-1.59, 1.66, 15.64], [3.1, 6.8, 17.23], [1.62, 10.43, 30.48], [-0.57, 10.43, 30.84], [-0.51, 10.47, 28.56], [1.68, 10.48, 28.31], [1.63, 10.43, 26.1], [-0.57, 10.42, 26.3], [-0.45, 10.45, 24.1], [1.73, 10.47, 23.79], [1.71, 10.44, 21.57], [-0.46, 10.47, 21.9], [-0.64, 10.57, 19.63], [1.66, 10.37, 19.28], [-2.77, 6.04, 30.48], [-4.96, 6.04, 30.84], [-4.9, 6.08, 28.56], [-2.71, 6.08, 28.31], [-2.76, 6.04, 26.1], [-4.97, 6.03, 26.3], [-4.84, 6.08, 24.1], [-2.64, 6.09, 23.82], [-2.67, 6.1, 21.63], [-4.85, 6.09, 21.87], [-4.93, 5.88, 19.58], [-2.8, 6.14, 19.42], [-0.57, 8.23, 30.48], [-2.77, 8.23, 30.84], [-2.71, 8.28, 28.56], [-0.51, 8.28, 28.31], [-0.57, 8.23, 26.1], [-2.77, 8.23, 26.3], [-2.83, 8.28, 24.1], [-0.66, 8.28, 23.8], [-0.59, 8.27, 21.59], [-2.86, 8.28, 21.86], [-2.55, 8.26, 19.57], [-0.45, 8.27, 19.28], [3.82, 8.23, 30.48], [1.63, 8.23, 30.84], [1.68, 8.28, 28.56], [3.88, 8.28, 28.31], [3.82, 8.23, 26.1], [1.62, 8.23, 26.3], [1.56, 8.27, 24.1], [3.73, 8.29, 23.8], [3.78, 8.27, 21.57], [1.57, 8.26, 21.85], [1.65, 8.26, 19.59], [3.75, 8.27, 19.28], [-0.57, 3.84, 30.48], [-2.77, 3.84, 30.84], [-2.71, 3.89, 28.56], [-0.51, 3.89, 28.31], [-0.57, 3.84, 26.1], [-2.77, 3.84, 26.3], [-2.68, 3.88, 24.1], [-0.46, 3.89, 23.83], [-0.46, 3.85, 21.63], [-2.67, 3.88, 21.9], [-2.63, 3.99, 19.63], [-0.48, 3.82, 19.43], [1.62, 6.04, 30.48], [-0.57, 6.04, 30.84], [-0.51, 6.08, 28.56], [1.68, 6.08, 28.31], [1.63, 6.04, 26.1], [-0.57, 6.03, 26.3], [-0.45, 6.1, 24.1], [1.75, 6.06, 23.8], [1.73, 6.08, 21.58], [-0.45, 6.07, 21.9], [-0.64, 5.97, 19.63], [1.66, 6.17, 19.27], [6.02, 6.04, 30.48], [3.82, 6.04, 30.84], [3.88, 6.08, 28.56], [6.08, 6.08, 28.31], [6.02, 6.04, 26.1], [3.82, 6.03, 26.3], [3.93, 6.11, 24.1], [-0.45, 12.66, 23.83], [-0.45, 12.69, 21.62], [3.93, 6.09, 21.9], [3.96, 5.95, 19.63], [6.11, 6.13, 19.42], [1.62, 1.64, 30.48], [-0.57, 1.65, 30.84], [-0.51, 1.69, 28.56], [1.68, 1.69, 28.31], [1.63, 1.64, 26.1], [-0.57, 1.64, 26.3], [-0.64, 1.68, 24.11], [1.54, 1.68, 23.88], [1.56, 1.67, 21.6], [-0.63, 1.68, 21.88], [-0.73, 1.68, 19.57], [1.67, 1.69, 19.63], [3.82, 3.84, 30.48], [1.63, 3.84, 30.84], [1.68, 3.89, 28.56], [3.88, 3.89, 28.31], [3.82, 3.84, 26.1], [1.62, 3.84, 26.3], [1.74, 3.86, 24.1], [-2.65, 10.49, 23.82], [-2.69, 10.45, 21.63], [1.72, 3.85, 21.87], [1.66, 4.06, 19.58], [3.79, 3.8, 19.43]], "relaxed_positions_A": [[-0.0, 3.29, 7.56], [-1.65, 4.94, 9.02], [-3.29, 3.29, 10.68], [-1.65, 4.94, 12.35], [-3.27, 3.32, 13.96], [-1.64, 4.95, 15.72], [3.11, 9.71, 17.25], [-0.0, 6.58, 7.56], [-1.65, 8.23, 9.02], [-3.29, 6.59, 10.68], [-1.65, 8.24, 12.35], [-3.28, 6.58, 14.01], [-1.68, 8.24, 15.63], [-3.26, 6.58, 17.32], [-3.3, 6.58, 7.56], [-4.94, 8.23, 9.02], [0.0, 0.0, 10.68], [1.65, 1.65, 12.35], [6.58, 6.58, 14.02], [1.65, 1.66, 15.67], [-0.02, -0.01, 17.32], [-3.3, 9.88, 7.56], [1.65, 4.94, 9.02], [0.0, 3.29, 10.68], [1.65, 4.94, 12.35], [-0.01, 3.31, 14.01], [1.65, 4.91, 15.63], [-0.01, 3.33, 17.31], [3.29, 6.58, 7.56], [1.65, 8.23, 9.02], [0.0, 6.59, 10.68], [1.65, 8.24, 12.35], [-0.02, 6.57, 13.96], [1.65, 8.24, 15.5], [0.19, 6.79, 17.24], [3.29, 9.88, 7.56], [1.65, 11.53, 9.02], [0.0, 9.88, 10.68], [1.65, 11.53, 12.35], [-0.02, 9.91, 13.96], [-4.94, 4.98, 15.63], [0.2, 9.71, 17.25], [-0.0, 9.88, 7.56], [-1.65, 11.53, 9.02], [3.29, 3.29, 10.68], [4.94, 4.94, 12.35], [3.31, 3.31, 14.01], [4.94, 4.95, 15.72], [3.32, 3.33, 17.32], [-0.0, 13.17, 7.56], [4.94, 8.23, 9.02], [3.29, 6.59, 10.68], [-1.65, 1.65, 12.35], [3.32, 6.57, 13.96], [-1.61, 1.65, 15.63], [3.12, 6.79, 17.24], [1.47, 10.16, 30.48], [-0.72, 10.16, 30.84], [-0.67, 10.2, 28.55], [1.53, 10.21, 28.3], [1.48, 10.16, 26.09], [-0.73, 10.15, 26.3], [-0.49, 10.49, 24.13], [1.67, 10.48, 23.76], [1.63, 10.42, 21.56], [-0.54, 10.39, 21.88], [-0.62, 10.55, 19.62], [1.66, 10.36, 19.13], [-2.92, 5.76, 30.48], [-5.12, 5.77, 30.84], [-5.06, 5.81, 28.55], [-2.86, 5.81, 28.3], [-2.92, 5.77, 26.09], [-5.12, 5.76, 26.3], [-4.9, 6.1, 24.14], [-2.72, 6.09, 23.83], [-2.76, 5.99, 21.68], [-4.96, 6.06, 21.84], [-4.92, 5.87, 19.57], [-2.78, 6.12, 19.44], [-0.73, 7.96, 30.48], [-2.92, 7.96, 30.84], [-2.86, 8.01, 28.55], [-0.67, 8.01, 28.3], [-0.72, 7.96, 26.09], [-2.92, 7.96, 26.3], [-2.7, 8.31, 24.13], [-0.53, 8.28, 23.76], [-0.56, 8.22, 21.56], [-2.78, 8.21, 21.84], [-2.54, 8.26, 19.56], [-0.44, 8.27, 19.12], [3.67, 7.96, 30.48], [1.47, 7.96, 30.84], [1.53, 8.01, 28.55], [3.73, 8.01, 28.3], [3.67, 7.96, 26.09], [1.47, 7.96, 26.3], [1.67, 8.31, 24.11], [3.86, 8.29, 23.76], [3.83, 8.21, 21.56], [1.64, 8.23, 21.8], [1.66, 8.26, 19.56], [3.76, 8.27, 19.12], [-0.73, 3.57, 30.48], [-2.92, 3.57, 30.84], [-2.86, 3.62, 28.55], [-0.67, 3.62, 28.3], [-0.72, 3.57, 26.09], [-2.92, 3.57, 26.3], [-2.73, 3.9, 24.13], [-0.53, 3.9, 23.82], [-0.59, 3.82, 21.67], [-2.78, 3.8, 21.89], [-2.64, 3.97, 19.62], [-0.48, 3.83, 19.44], [1.47, 5.76, 30.48], [-0.72, 5.77, 30.84], [-0.67, 5.81, 28.55], [1.53, 5.81, 28.3], [1.48, 5.77, 26.09], [-0.73, 5.76, 26.3], [-0.49, 6.13, 24.13], [1.67, 6.09, 23.76], [1.63, 6.03, 21.56], [-0.55, 6.04, 21.88], [-0.62, 5.99, 19.62], [1.66, 6.16, 19.11], [5.86, 5.76, 30.48], [3.67, 5.77, 30.84], [3.73, 5.81, 28.55], [5.92, 5.81, 28.3], [5.87, 5.77, 26.09], [3.66, 5.76, 26.3], [3.86, 6.14, 24.13], [-0.53, 12.68, 23.84], [-0.58, 12.59, 21.68], [3.81, 6.04, 21.88], [3.95, 5.98, 19.62], [6.11, 6.13, 19.45], [1.47, 1.37, 30.48], [-0.72, 1.37, 30.84], [-0.67, 1.42, 28.55], [1.53, 1.42, 28.3], [1.48, 1.37, 26.09], [-0.73, 1.37, 26.3], [-0.53, 1.73, 24.13], [1.66, 1.7, 23.91], [1.64, 1.63, 21.69], [-0.52, 1.62, 21.84], [-0.74, 1.68, 19.56], [1.65, 1.67, 19.75], [3.67, 3.57, 30.48], [1.47, 3.57, 30.84], [1.53, 3.62, 28.55], [3.73, 3.62, 28.3], [3.67, 3.57, 26.09], [1.47, 3.57, 26.3], [1.69, 3.93, 24.13], [-2.72, 10.49, 23.83], [-2.75, 10.41, 21.67], [1.63, 3.82, 21.83], [1.66, 4.05, 19.55], [3.8, 3.82, 19.45]], "largest_force_eV_per_A": 0.076}, "run_times": ["structure search with the learned potential PET-MAD and D3 (164 atoms): 253 s on 16 vCPUs (AMD EPYC).", "r²SCAN+rVV10 relaxation of a slab in our DFT code, 4 runs (56 to 164 atoms): 25 to 808 s each on 16 vCPUs (AMD EPYC, Intel Xeon).", "r²SCAN+rVV10 single point of a slab in our DFT code (164 atoms): 176 s on 60 vCPUs (AMD EPYC).", "r²SCAN+rVV10 single point of a slab in our DFT code, 2 runs (56 to 108 atoms): 20 to 126 s each on 16 vCPUs (AMD EPYC)."]}